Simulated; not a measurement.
{"formula": "LaAuSb2", "space_group": "P4/nmm", "property": "the elastic constants, and the bulk, shear and Young's moduli", "method": {"name": "small strains, starting from the crystal as relaxed in PBE", "program": "our DFT code", "run_in": "PBE", "as_run": ["Our DFT code strained the relaxed crystal, in PBE."], "in_general": "The cell is strained slightly along each independent direction, its atoms are relaxed, and the elastic constants are read from the stresses, in the ground state's own method and magnetic order. The moduli are Hill's means for a dense polycrystal at 0 K. They say how a perfect crystal gives at first, and nothing of when it yields or breaks. Our DFT code, VASP or ABINIT gives the forces and stresses, and our own scripts fit the constants to them. Outside our DFT code they also relax the atoms, and they correct VASP's stress for its cutoff."}, "notes": ["Our DFT code strained the relaxed crystal, in PBE."], "caution": "Some of these results are doubtful; see the notes after them.", "values": {"bulk_modulus_in_GPa": 65, "shear_modulus_in_GPa": 27, "Young's_modulus_in_GPa": 71}, "structure": {"origin_choice": 2, "cell": {"a": 4.495, "c": 10.531}, "sites": [["La", "2c", 0.25, 0.25, 0.2528], ["Au", "2a", 0.75, 0.25, 0], ["Sb", "2b", 0.75, 0.25, 0.5], ["Sb", "2c", 0.25, 0.25, 0.8277]], "relaxed_in": "PBE", "starting_structure": "a measured one from the Crystallography Open Database"}, "notes_on_the_results": {"notes": ["Elastic constants in GPa (atoms relaxed under strains of about 2%, x along a and y in the plane of a and b): C₁₁ = 107, C₁₂ = 46.4, C₁₃ = 50.6, C₃₃ = 81.1, C₄₄ = 26.1, C₆₆ = 37.2.", "A polycrystal, by Hill's mean: bulk modulus 65.1 GPa, shear modulus 27.0 GPa, Young's modulus 71.1 GPa, Poisson's ratio 0.32.", "A strain moves atoms by up to 0.08 Å, so a constant may depend on the strain's size."]}, "run_times": {"this_calculation": ["Our DFT code, PBE relaxation in a fixed cell for the elastic constants, 5 runs (8 atoms, 1,575 k-points): from 27 s (4 steps) to 98 s (8 steps) on 16 vCPUs, summing to 5.5 min.", "Our DFT code, PBE single point for the elastic constants (8 atoms, 1,575 k-points): 38 s on 4 vCPUs (Intel Xeon).", "Together these used 90 vCPU-minutes."]}}